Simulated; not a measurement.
{"formula": "CsNa3P4O12·4H2O", "space_group": "Imm2", "property": "electric field gradients and quadrupole couplings", "method": {"name": "r²SCAN", "program": "dft", "known_error": "In our tests on 74 crystals, 83 quadrupole couplings of various elements lay typically 10% from the measured ones, and within 25% four times in five, though small ones can be far off."}, "notes": ["The gradients are for atoms at rest. Vzz is the tensor's principal value of largest size. A coupling is the size of eQVzz/h, for the isotope's tabulated quadrupole moment Q (Stone, IAEA, INDC(NDS)-0833, 2021). A site's number counts its element's sites in the structure's order.", "Our tests had no ²H. Where water or a CH₃, NH₃ or NH₄ group turns, a measured coupling is an average, and can be far smaller.", "The remaining notes are on the crystal's structure and ground state.", "The gap in r²SCAN is typically 20 to 30% too narrow, by our tests."], "caution": "Some of these results are doubtful; see the notes after them.", "values": {"sites": {"Cs": {"Vzz_1e21_V_per_m2": -10.8, "asymmetry": 0.95, "isotope": "133Cs", "quadrupole_coupling_size_MHz": 0.897, "highest_NQR_line_MHz": 0.174}, "Na1": {"Vzz_1e21_V_per_m2": -0.63, "asymmetry": 0.51, "Vzz_axis": "along b", "isotope": "23Na", "quadrupole_coupling_size_MHz": 1.58, "highest_NQR_line_MHz": 0.825}, "Na2": {"Vzz_1e21_V_per_m2": -0.39, "asymmetry": 0.18, "Vzz_axis": "at 43° to its shortest bond (to O)", "isotope": "23Na", "quadrupole_coupling_size_MHz": 0.988, "highest_NQR_line_MHz": 0.497}, "H1": {"Vzz_1e21_V_per_m2": 3.83, "asymmetry": 0.13, "isotope": "2H", "quadrupole_coupling_size_MHz": 0.265, "highest_NQR_line_MHz": 0.207}, "H2": {"Vzz_1e21_V_per_m2": 3.73, "asymmetry": 0.13, "isotope": "2H", "quadrupole_coupling_size_MHz": 0.257, "highest_NQR_line_MHz": 0.201}, "P": {"Vzz_1e21_V_per_m2": -8.44, "asymmetry": 0.61}, "O1": {"Vzz_1e21_V_per_m2": 12.5, "asymmetry": 0.43, "isotope": "17O", "quadrupole_coupling_size_MHz": 7.77, "highest_NQR_line_MHz": 2.25}, "O2": {"Vzz_1e21_V_per_m2": 13.7, "asymmetry": 0.18, "isotope": "17O", "quadrupole_coupling_size_MHz": 8.49, "highest_NQR_line_MHz": 2.53}, "O3": {"Vzz_1e21_V_per_m2": -14.6, "asymmetry": 0.81, "isotope": "17O", "quadrupole_coupling_size_MHz": 9.07, "highest_NQR_line_MHz": 2.47}, "O4": {"Vzz_1e21_V_per_m2": -14.2, "asymmetry": 0.82, "isotope": "17O", "quadrupole_coupling_size_MHz": 8.78, "highest_NQR_line_MHz": 2.39}, "O5": {"Vzz_1e21_V_per_m2": 7.88, "asymmetry": 0.07, "isotope": "17O", "quadrupole_coupling_size_MHz": 4.88, "highest_NQR_line_MHz": 1.46}, "O6": {"Vzz_1e21_V_per_m2": 7.78, "asymmetry": 0.14, "isotope": "17O", "quadrupole_coupling_size_MHz": 4.82, "highest_NQR_line_MHz": 1.44}}}, "structure": {"cell": {"a": 7.765, "b": 14.376, "c": 6.949}, "sites": [["Cs", "2a", 0, 0, -0.0099], ["Na", "2b", 0, 0.5, 0.3217], ["Na", "4d", 0, 0.2795, 0.2729], ["H", "8e", 0.0993, 0.2444, 0.9038], ["H", "8e", 0.0989, 0.3598, 0.6557], ["P", "8e", 0.1952, 0.1018, 0.5039], ["O", "4c", 0.2016, 0, 0.4043], ["O", "4d", 0, 0.1066, 0.5802], ["O", "4d", 0, 0.2147, 0.9626], ["O", "4d", 0, 0.3696, 0.5718], ["O", "8e", 0.1962, 0.3953, 0.1789], ["O", "8e", 0.2215, 0.169, 0.3429]], "relaxed_in": "r²SCAN", "starting_structure": "a measured one from the Crystallography Open Database"}, "ground_state": {"method": "r²SCAN", "program": "dft", "energy_above_hull_meV_per_atom": 33, "magnetic_order": "none"}, "notes_on_the_results": {"notes": ["Where the asymmetry is near 1, Vzz's sign and axis say little."]}, "run_times": {"this_property": ["r²SCAN single point with electric field gradients (32 atoms, 120 k-points): 11 s on 16 vCPUs (AMD EPYC)."]}}